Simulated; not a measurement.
{"formula": "BaAgPS4", "space_group": "I-4", "property": "relaxed structure and formation energy", "method": {"name": "r²SCAN+rVV10", "program": "dft"}, "notes": ["A learned potential took the relaxation's first steps, and DFT finished it. No distortion of lower symmetry was looked for, except any that an order of spins or orbitals brings, so the crystal may be unstable against one.", "The hull is built from a list of measured and predicted phases of these elements, in the same method. Most of those were relaxed by a learned potential and then loosely by DFT, which in a few left the potential's cell as it was.", "In our tests the cohesive energies of 22 transition metals missed by 0.4 eV per atom on average, and a compound carries its elements' errors in proportion.", "Our list of phases has no other structure of this formula, so none was compared.", "r²SCAN+rVV10 puts Cu's and Ag's filled d levels too high, so such a compound's gap is typically 0.6 to 1.1 eV too narrow, and can close."], "structure": {"cell": {"a": 7.211, "c": 7.56}, "sites": [["Ag", "2a", 0, 0, 0], ["Ba", "2b", 0, 0, 0.5], ["P", "2c", 0, 0.5, 0.25], ["S", "8g", 0.1394, 0.295, 0.1162]], "relaxed_in": "r²SCAN+rVV10", "before_relaxation": {"source": "a calculated one from the Alexandria database", "space_group": "I-4", "cell": {"a": 7.11, "c": 8.366}, "sites": [["Ag", "2a", 0, 0, 0], ["Ba", "2b", 0, 0, 0.5], ["P", "2c", 0, 0.5, 0.25], ["S", "8g", 0.1431, 0.2908, 0.1294]]}}, "values": {"formation_energy_eV_per_atom": -0.895, "energy_above_hull_meV_per_atom": 140, "cohesive_energy_eV_per_atom": 3.93, "band_gap_eV": 2.57, "gap_is_direct": false, "least_direct_gap_eV": 2.58, "density_g_per_cm3": 3.42, "volume_Å3_per_atom": 28.08, "magnetic_order": "none", "dimensions_of_bonding": 3, "is_polar": false, "nearest_neighbours_Å": {"P–S": 2.05, "Ag–S": 2.51, "Ba–S": 3.12}, "neighbours": {"Ag": "4 S at 2.51 Å [AgS₄, with angles of 97 and 139°]", "Ba": "8 S (4 at 3.12 and 4 at 3.74 Å)", "P": "4 S at 2.05 Å", "S": "1 P at 2.05 Å, 1 Ag at 2.51 Å (P–S–Ag 126°) and 2 Ba at 3.12 and 3.74 Å"}, "shortest_distances_of_other_pairs_Å": {"Ag–Ba": 3.78, "Ba–P": 4.07}, "lowest_mixture_of_other_formulas": [{"formula": "Ba2P2S6", "space_group": "P2_1/c", "share_of_atoms": 0.476, "formation_energy_eV_per_atom": -1.402, "structure_is_from": "the Materials Project"}, {"formula": "Ag7PS6", "space_group": "P2_13", "share_of_atoms": 0.222, "formation_energy_eV_per_atom": -0.207, "structure_is_from": "the Materials Project"}, {"formula": "Ba3P2S8", "space_group": "P2_1/c", "share_of_atoms": 0.206, "formation_energy_eV_per_atom": -1.516, "structure_is_from": "the Materials Project"}, {"formula": "AgS2", "space_group": "Pa-3", "share_of_atoms": 0.095, "formation_energy_eV_per_atom": -0.093, "structure_is_by_analogy": true}], "energy_above_that_mixture_meV_per_atom": 140}, "notes_on_the_results": {"notes": ["Through its 4 S, Ag shares edges with 2 Ba, and corners with 4 Ba and 4 P. Through its 8 S, Ba shares edges with 2 Ag and 4 P, and corners with 4 Ag and 8 Ba. Through its 4 S, P shares edges with 4 Ba, and corners with 4 Ag.", "The formation energy is relative to fcc Ag, bcc Ba, black P (measured enthalpies usually start from red P or else from white P, which lies higher) and orthorhombic S₈.", "No moments survive from a start with parallel spins.", "The band gap is indirect, from a point near k = (0.8, 0.19, 0.01) to a point near k = (0.07, 0.87, 0). At their nearest, the two edges' k-points lie 0.12 Å⁻¹ apart. The least direct gap lies at a point near k = (0.16, 0.82, 0). Here k is in the reciprocal axes of the conventional cell."], "on_the_method": {"known_error": "On compounds with a large volume per atom in our tests, it missed measured formation enthalpies by 0.06 eV per atom and volumes by 1.7% on average. Its competing phases and elements may have used any of our builds. Put on one zero, their energies agreed within 0.13 meV per atom in nine of ten, but about one magnetic run in fifty ended in another state."}}, "run_times": {"relaxation_and_ground_state": ["The learned potential PET-MAD, first guess at the structure, which DFT may not use (7 atoms): 16 s on 4 vCPUs (AMD EPYC).", "r²SCAN+rVV10 single point, 2 runs (7 atoms): 10 s (4×4×4 k-mesh, spin-polarised) and 11 s (192 k-points) on 4 vCPUs (AMD EPYC).", "r²SCAN+rVV10 relaxation (7 atoms, 4×4×4 k-mesh, 6 steps): 15 s on 4 vCPUs (AMD EPYC).", "r²SCAN+rVV10 single point with band energies, 3 runs (7 atoms, 4×4×4 k-mesh): from 9 s (bands at 23 k-points) to 11 s (bands at 42 k-points) on 4 vCPUs (AMD EPYC), summing to 30 s.", "Together these used 5.5 vCPU-minutes."]}}